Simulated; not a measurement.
{"formula": "Ca6Au5As", "space_group": "Immm", "property": "plasma frequency and Fermi velocity", "method": {"name": "r²SCAN", "program": "The DFT code and BoltzTraP2 26.3.1", "known_error": "In our tests on 28 metals, its plasma frequencies missed the measured ones by 13% in the median and were mostly too high, most of all in the magnets Fe and FeSn, at 1.7 and 2.6 times the measured."}, "notes": ["BoltzTraP2 interpolated the bands from 2236 irreducible k-points. The sums over the Fermi surface are at 300 K, without spin–orbit coupling. The plasma frequency is Drude's, unscreened. All electrons are taken to have one mean free path λ, which isn't calculated. Correlations that make electrons heavier are left out."], "values": {"plasma_frequency_eV": 3.73, "rms_fermi_velocity_1e5_m_per_s": 5.5, "resistivity_times_mean_free_path_1e-16_ohm_m2": 21.1, "lowest_plasma_frequency_eV": 2.84, "highest_plasma_frequency_eV": 4.35, "resistivity_times_mean_free_path_along_best_axis_1e-16_ohm_m2": 16.7, "resistivity_times_mean_free_path_along_worst_axis_1e-16_ohm_m2": 32.7}, "structure": {"cell": {"a": 5.049, "b": 7.249, "c": 15.419}, "sites": [["Ca", "4g", 0, 0.2569, 0], ["Ca", "8l", 0, 0.2455, 0.3366], ["Au", "2b", 0, 0.5, 0.5], ["Au", "4i", 0, 0, 0.1649], ["Au", "4j", 0.5, 0, 0.3195], ["As", "2c", 0.5, 0.5, 0]], "relaxed_in": "r²SCAN", "starting_structure": "a calculated one from the Alexandria database"}, "ground_state": {"method": "r²SCAN", "program": "dft", "energy_above_hull_meV_per_atom": 46, "magnetic_order": "none"}, "notes_on_the_results": {"notes": ["The plasma frequency is 4.35 eV along b, 3.84 along a and 2.84 along c, with a root mean square of 3.73. On their own k-mesh, these sums have 0.41 states per eV and atom at the Fermi level.", "The resistivity times λ is 16.7 × 10⁻¹⁶ Ω m² along b, 19.3 along a and 32.7 along c, with a harmonic mean of 21.1."]}, "run_times": {"this_property": ["r²SCAN single point with band energies, 10 runs (12 atoms, 160 k-points): from 12 s (bands at 50 k-points) to 1.9 min (bands at 1,118 k-points) on 16 vCPUs, summing to 6.6 min.", "BoltzTraP2, band interpolation and Boltzmann transport, 5 runs (12 atoms): from 5 s (5 bands, 50 irreducible k-points) to 39 s (6 bands, 2,236 irreducible k-points) on 4 vCPUs (AMD EPYC), summing to 75 s.", "Together these used 1.8 vCPU-hours."]}}